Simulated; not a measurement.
{"defect": "W in place of Ga", "passivant": "H", "place": "2.3 Å into the β-Ga₂O₃ from interface 1, β-Ga₂O₃(-201) under amorphous Al₂O₃", "stack": "amorphous Al₂O₃ on β-Ga₂O₃(-201)", "series": ["H beside an impurity on one Ga site of β-Ga₂O₃ (at Ga49) in a stack of amorphous Al₂O₃ on β-Ga₂O₃(-201), by the impurity", "H beside W on the Ga site of β-Ga₂O₃ in a stack of amorphous Al₂O₃ on β-Ga₂O₃(-201), by its depth at interface 1, β-Ga₂O₃(-201) under amorphous Al₂O₃"], "model": "The clean cell has 270 atoms and is 10.6 × 10.6 Å in the plane. It repeats 14 Å of β-Ga₂O₃ and 11 Å of amorphous Al₂O₃, with no vacuum. The periodic stack has 14 Å of β-Ga₂O₃(-201), at its own lattice, and 11 Å of amorphous Al₂O₃, with two abrupt interfaces and no hydrogen. The glass was melted and quenched between the crystal's faces, with springs to keep the crystal whole, on the learned potential NEP89, and then annealed on the learned potential PET-MAD, while a restraint kept the layers from polarising along the normal. This one was chosen from 8 that r²SCAN relaxed, by their energies, gaps, built-in fields and odd coordinations. r²SCAN aged it by keeping whichever of 350 local disturbances lowered it, and relaxed its atoms and its period. It keeps a mean in-plane tension of 4 GPa, the interfaces' own included. It is one model of many possible local structures. The Al₂O₃ has partly ordered, following the crystal, with its O in five planes, so it is no true glass, though its band edges are taken as the glass's.", "method": "Plane-wave PAW DFT in our DFT code, with waves that fade out about a cutoff of 510 eV and end at 561, the one k-point (¼, ¼, ¼) and 0.01 eV of Gaussian smearing. The meta-GGA r²SCAN and the screened hybrid HSE06 each relaxed all the atoms, at a fixed lattice. The learned potential PET-MAD, which knows no charge, relaxed 44 starts of the bare defect and 82 with the passivant, and proposed their forms. Rough neutral single points, and then the relaxed states' orbitals, suggested which charges could be stable with the Fermi level between about 0.0 and 4.4 eV on HSE06's scale below. No charge past ±4 was tried, nor past ±2 in a cell that differs from the clean one only by an O atom or an added H. r²SCAN relaxed the likeliest forms, and any that were built by rule, with the charge +3, +2, +1, 0 or −1 when bare and +4, +3, +2, +1, 0 or −1 with the passivant. In each charge that the bare defect or the passivated one held, it also relaxed any new form among the lowest two that another learned potential found from those forms and 32 or more distortions. For the bare and the passivated defect that search had two rounds, whose starts and forms are counted together, repeats included. The second had more and other distortions, and handed up to twice as many forms to r²SCAN. In the end, in the model of the images, one Gaussian and its dipole were replaced, unless that gave a lower energy, by three Gaussian charges of either sign, at the defect's centre and 4 Å above and below it, which add up to its own and are fitted to the far atoms' potential. The forms were then ranked again. HSE06 relaxed the lowest of them, and further starts. Each charge's lowest state was then solved again with a free spin and a search for lower electronic states. A charge counts only if it stays at the defect, and its periodic images are removed by this study's own solution of Komsa and Pasquarello's model for layered dielectrics. The single points are only of the charges that HSE06 holds. So small a cell can't show a shallow level. A layer's band edges are calculated apart, in the same functional on a k-mesh, and lined up by the potential at its inner atoms. They are the bulk material's, and lack a thin layer's confinement, though a monolayer's are those of the lone sheet. A crystal's have r²SCAN's shift from spin–orbit coupling, which nothing else has, and a glass's lie in the tails of its bands. No energy has vibrations or temperature.", "known_errors": "Against 10 measured activation energies of H₂'s reaction with dangling bonds and of the H's loss, with zero-point terms, HSE06 was 0.35 eV off on average (16% of their size). That missed our marks, but beat predicting no change between like cases. The others' mean misses were: HISS 0.36 eV (17%), r²SCAN 0.39 eV (18%). At the Si and Ge of a channel, its barriers counted from H₂ in the gas were on average 0.33 eV too low (21%), and its energies to free an H atom 0.48 eV too high (18%). Some of the measured barriers count from H₂ dissolved in the oxide, which could move that first error by 0.1 eV (6%) either way. Those are all in Si, SiGe, SiC or SiO₂, and no other material's, passivant's or step's energy was checked. r²SCAN's anharmonic X–H stretches were on average 2.6% from 12 measured ones, some of them on free surfaces. That failed our check, as it did no better between like cases than predicting no change. Against 10 measured levels of dangling bonds at Si and SiC under SiO₂, HSE06 was 0.58 eV off on average (28% of the gap). That failed our check, as it did no better between like cases than predicting no change. On Si its +1/0 levels were on average 0.31 eV too low (28%), and its 0/−1 levels 0.13 eV too high (12%). On SiC those of a C adatom over a second-layer C, which may not be the measured centre, were 2.01 eV too high (62%). Against 46 measured levels of main-group defects in bulk crystals, placed in the middle of such stacks' channels, HSE06 gave a value for 43, and was 0.13 eV off on average (7% of the gap). That missed our marks, but beat predicting no change between like cases. Against 24 measured levels of transition metals placed likewise, HSE06 was 0.18 eV off on average (13% of the gap). That passed our check. Against 9 measured levels in insulators, which are less surely assigned, HSE06 gave a value for 7, and was 0.54 eV off on average (8% of the insulator's calculated gap), mostly too low. That missed our marks, but beat predicting no change between like cases. Against 36 measured valence offsets at insulators, HSE06 was 0.73 eV off on average (36% of their size), mostly too low. That missed our marks, but beat predicting no change between like cases. HSE06's isotropic hyperfine couplings were a median of 22% from 9 measured ones. That missed our marks, but beat predicting no change between like cases. This stack's HSE06 barrier for holes from β-Ga₂O₃ into amorphous Al₂O₃, as a mean over its interfaces, is 0.77 eV (14% of the latter layer's calculated gap) under the median of 3 laboratories' measurements, which span 0.8 eV. A 4×4 k-mesh moved r²SCAN's formation energies of seven defects by up to 0.03 eV (about 1%) in a stack on Si that is 12 Å wide, and a Si vacancy's by 0.18 eV (about 5%) in one of 11 Å. The search for forms had one round unless the method says two, and it can miss a lower one, above all in a glass. After one round, a harder search put some charge over 0.1 eV lower in r²SCAN in 18 of 70 random defects, by 0.55 eV on average (19% of those formation energies) and up to 1.3. After two, a third round did so in 8 of 50 others, by 0.47 eV on average (23% of those formation energies) and up to 1.0. A state with fewer than two unpaired electrons had our DFT code's light search for lower electronic states, and its standard one lowered none of 180 such states. In 139 defects, VASP's r²SCAN levels on the same structures differed by 0.02 eV on average (0.8% of the first layer's HSE06 gap). In 73 cases drawn at random, a wider search from another seed found a passivated form over 0.1 eV lower in r²SCAN for 21, by up to 3.44 eV (74% of its binding energy). In 69 cases, VASP's r²SCAN binding energy on the same structures differed by 0.03 eV on average (0.5%).", "notes": ["In HSE06's charge +4, +3, +2 and +1 the passivant isn't bonded to W271, as it is in the rest. A level between the two sorts moves the passivant, which may have a barrier.", "The lone interstitial: In HSE06's charge +1 it brings the new bond O105–H271.", "In HSE06 the valence band of amorphous Al₂O₃ reaches into the gap of β-Ga₂O₃, to 0.69 eV, so a level or a Fermi level under that lies in that band.", "Bare: In charge +2 the atoms ended in different forms in HSE06 and r²SCAN, so part of their difference is one of structure.", "With the passivant: In charge +1 the atoms ended in different forms in HSE06 and r²SCAN, so part of their difference is one of structure.", "With the passivant: In charge +4 it lies 0.7 Å into the β-Ga₂O₃ from interface 1, β-Ga₂O₃(-201) under amorphous Al₂O₃.", "With the passivant: In charge +3 it lies 0.7 Å into the β-Ga₂O₃ from interface 1, β-Ga₂O₃(-201) under amorphous Al₂O₃.", "With the passivant: In charge +2 it lies 0.9 Å into the β-Ga₂O₃ from interface 1, β-Ga₂O₃(-201) under amorphous Al₂O₃.", "With the passivant: In charge +1 it lies 0.9 Å into the β-Ga₂O₃ from interface 1, β-Ga₂O₃(-201) under amorphous Al₂O₃.", "With the passivant: In r²SCAN charge +1 has another spin than in HSE06."], "conventions": "Edges, levels and orbitals count from each functional's own valence edge of β-Ga₂O₃, where that layer comes nearest to the bare defect, though a lone interstitial inside that layer counts from the edge at its own place. A built-in field makes that edge vary with depth, which moves any energy that changes the charge. A binding energy is what it takes to remove the passivant, and a reaction energy is negative where passivation gives energy off. An energy at an edge or at mid-gap has the Fermi level there in β-Ga₂O₃, and each defect in its lowest held charge. Atoms keep their numbers in the clean stack, added ones follow those, and z runs across the layers. Each near atom is at its periodic image nearest the defect, so a bond may cross the cell's edge. An IAO charge is an atom's charge in our DFT code's intrinsic atomic orbitals.", "band_edges_eV": {"HSE06": {"β-Ga₂O₃": {"valence": 0.0, "conduction": 4.19}, "amorphous Al₂O₃": {"valence": 0.69, "conduction": 6.12}}, "HISS": {"β-Ga₂O₃": {"valence": 0.0, "conduction": 5.35}, "amorphous Al₂O₃": {"valence": 0.75, "conduction": 7.26}}, "TASK": {"β-Ga₂O₃": {"valence": 0.0, "conduction": 4.22}, "amorphous Al₂O₃": {"valence": 0.74, "conduction": 6.86}}, "r²SCAN": {"β-Ga₂O₃": {"valence": 0.0, "conduction": 3.02}, "amorphous Al₂O₃": {"valence": 0.68, "conduction": 5.05}}, "G₀W₀ from HSE06, in the bulk crystal, on HSE06's scale, with no like correction to the defect's levels": {"known_error": "G₀W₀'s edges aren't shown to be better than the hybrids'. It has no vertex terms or vibrations, its gap of Si is 1.41 eV, or 26% over the 1.12 measured at room temperature, and a start from r²SCAN made seven crystals' gaps 6 to 15% narrower.", "β-Ga₂O₃": {"valence": -1.09, "conduction": 4.38}}}, "binding_energy_eV": {"against a free H atom": {"with both in charge +3": {"HSE06": 2.87, "HISS": 3.22, "r²SCAN": 2.73}, "with both in charge +2": {"HSE06": 2.3, "HISS": 2.57, "r²SCAN": 2.11}, "with both in charge +1": {"HSE06": 1.15, "HISS": 1.38, "r²SCAN": 1.08}, "with both in charge 0": {"HSE06": 1.24, "HISS": 1.01, "r²SCAN": 1.47}, "at the valence edge": {"HSE06": 5.06, "HISS": 5.83, "r²SCAN": 4.18}, "at mid-gap": {"HSE06": 2.96, "HISS": 3.22, "r²SCAN": 2.73}, "at the conduction edge": {"HSE06": 1.24, "HISS": 1.01, "r²SCAN": 1.29}}, "against interstitial H, as found at one place 4.3 Å into the β-Ga₂O₃": {"at the valence edge, where HSE06 gives that the charge +1": {"HSE06": -0.24, "r²SCAN": -0.27}, "at mid-gap, where HSE06 gives that the charge +1": {"HSE06": -0.24, "r²SCAN": -0.21}, "at the conduction edge, where HSE06 gives that the charge +1": {"HSE06": 0.13, "r²SCAN": -0.14}}}, "reaction_energy_at_mid-gap_eV": {"exchanging atoms with H₂ molecules": {"HSE06": -0.7, "HISS": -0.96, "r²SCAN": -0.39}}, "effect on the gap of β-Ga₂O₃": {"bare, it has a deep level in the gap; with the passivant, it has a deep level in the gap": ["HSE06", "HISS", "TASK", "r²SCAN"]}, "lowest_held_charges_as_the_Fermi_level_rises_through_that_gap": {"bare": {"HSE06": ["+3", "+2", "+1", "0"], "HISS": ["+3", "+2", "+1", "0"], "TASK": ["+3", "+2", "+1", "0"], "r²SCAN": ["+3", "+2", "+1"]}, "passivated": {"HSE06": ["+4", "+3", "+2", "0"], "HISS": ["+4", "+3", "+2", "+1", "0"], "TASK": ["+4", "+3", "+2", "0"], "r²SCAN": ["+4", "+3", "+2"]}}, "charge_transition_levels_eV": {"bare": {"+3/+2": {"HSE06": 2.39, "HISS": 2.79, "TASK": 1.9, "r²SCAN": 1.63}, "+2/+1": {"HSE06": 3.03, "HISS": 3.6, "TASK": 1.98, "r²SCAN": 2.2}, "+1/0": {"HSE06": 4.06, "HISS": 4.64, "TASK": 3.37, "r²SCAN": 3.27}}, "passivated": {"+4/+3": {"HSE06": 2.19, "HISS": 2.61, "TASK": 1.72, "r²SCAN": 1.45}, "+3/+2": {"HSE06": 2.97, "HISS": 3.44, "TASK": 2.44, "r²SCAN": 2.24}, "+2/+1, which are never the lowest together in HSE06": {"HSE06": 4.17, "HISS": 4.79, "TASK": 3.48, "r²SCAN": 3.24}, "+2/0": {"HSE06": 4.07, "HISS": 4.9, "TASK": 3.17, "r²SCAN": 3.05}, "+1/0, which are never the lowest together in HSE06": {"HSE06": 3.97, "HISS": 5.01, "TASK": 2.86, "r²SCAN": 2.87}}}, "agreement_of_the_functionals": {"spread_of_the_binding_energy_at_mid-gap": "0.49 eV, or 17% of HSE06's binding energy", "all_give_the_reaction_with_the_elements_one_sign": true}, "bare_at_mid-gap_in_HSE06": [{"charge": "+3", "net_spin_moment_mu_B": 0, "atoms": [{"atom": "W271", "bonds_angstrom": {"O126": 1.814, "O101": 1.846, "O115": 1.917, "O109": 1.947, "O148": 1.954, "O130": 2.027}, "iao_charge": 2.13}, {"atom": "Ga44", "bonds_angstrom": {"O98": 1.81, "O64": 1.811, "O93": 1.818, "O126": 1.915}, "bond_angles_degrees": [94.5, 104.2, 112.1, 112.8, 115.8, 116.1], "iao_charge": 1.16, "iao_charge_in_the_clean_stack": 1.14}, {"atom": "O101", "bonds_angstrom": {"W271": 1.846, "Ga51": 2.103, "Ga50": 2.106}, "bond_angles_degrees": [96.4, 105.4, 106.3], "iao_charge": -0.67, "iao_charge_in_the_clean_stack": -0.77}, {"atom": "Ga50", "bonds_angstrom": {"O143": 1.876, "O106": 1.9, "O125": 1.92, "O120": 1.937, "O101": 2.106}, "iao_charge": 1.13, "iao_charge_in_the_clean_stack": 1.12}, {"atom": "O126", "bonds_angstrom": {"W271": 1.814, "Ga44": 1.915}, "bond_angles_degrees": [138.2], "iao_charge": -0.63, "iao_charge_in_the_clean_stack": -0.8}, {"atom": "Ga51", "bonds_angstrom": {"O136": 1.875, "O99": 1.889, "O137": 1.901, "O120": 2.032, "O101": 2.103}, "iao_charge": 1.14, "iao_charge_in_the_clean_stack": 1.12}, {"atom": "O115", "bonds_angstrom": {"W271": 1.917, "Ga40": 1.949, "Ga55": 2.175}, "bond_angles_degrees": [101.9, 122.8, 123.2], "iao_charge": -0.72, "iao_charge_in_the_clean_stack": -0.74}, {"atom": "Al182", "bonds_angstrom": {"O223": 1.753, "O264": 1.771, "O256": 1.771, "O200": 1.799}, "bond_angles_degrees": [88.5, 96.1, 110.1, 116.3, 116.5, 124.6], "iao_charge": 1.35, "iao_charge_in_the_clean_stack": 1.35}], "new_bonds_angstrom": {"Ga44–O126": 1.91, "Ga51–O101": 2.1, "O101–W271": 1.85, "O109–W271": 1.95, "O115–W271": 1.92, "O126–W271": 1.81, "O130–W271": 2.03, "O148–W271": 1.95, "Al169–O243": 1.94, "Al182–O200": 1.8, "Al191–O240": 1.93}, "broken_bonds_angstrom": {"Ga44–O101": 4.42, "Ga50–O126": 2.45, "Ga51–O115": 2.37, "Ga51–O126": 3.79, "O126–Al182": 5.47, "Al183–O243": 2.43, "Al191–O200": 2.6}, "largest_move_of_a_host_atom_angstrom": {"within 5 Å": 2.88, "beyond": 0.57}, "localised_orbitals": [{"eV": 3.12, "spin": "both", "filling": 0.0, "share_on_the_near_atoms": 0.93, "largest_shares": {"W271": 0.55, "O101": 0.09}}, {"eV": 3.17, "spin": "both", "filling": 0.0, "share_on_the_near_atoms": 0.94, "largest_shares": {"W271": 0.55, "O126": 0.12}}, {"eV": 3.3, "spin": "both", "filling": 0.0, "share_on_the_near_atoms": 0.93, "largest_shares": {"W271": 0.55, "O101": 0.09}}], "included_correction_for_periodic_images_eV": 0.89}], "passivated_in_HSE06": [{"charge": "+4", "net_spin_moment_mu_B": 0, "atoms": [{"atom": "W271", "bonds_angstrom": {"O126": 1.794, "O101": 1.85, "O115": 1.891, "O109": 1.933, "O148": 1.99, "O130": 2.071}, "iao_charge": 2.12}, {"atom": "H272", "bonds_angstrom": {"O223": 0.969}, "iao_charge": 0.41}, {"atom": "Ga44", "bonds_angstrom": {"O64": 1.802, "O98": 1.808, "O93": 1.818, "O126": 1.926}, "bond_angles_degrees": [93.3, 102.9, 113.6, 114.1, 114.2, 116.4], "iao_charge": 1.16, "iao_charge_in_the_clean_stack": 1.14}, {"atom": "O101", "bonds_angstrom": {"W271": 1.85, "Ga51": 2.092, "Ga50": 2.095}, "bond_angles_degrees": [96.7, 105.8, 107.2], "iao_charge": -0.67, "iao_charge_in_the_clean_stack": -0.77}, {"atom": "Ga50", "bonds_angstrom": {"O143": 1.879, "O106": 1.898, "O125": 1.912, "O120": 1.935, "O101": 2.095}, "iao_charge": 1.13, "iao_charge_in_the_clean_stack": 1.12}, {"atom": "O126", "bonds_angstrom": {"W271": 1.794, "Ga44": 1.926}, "bond_angles_degrees": [138.7], "iao_charge": -0.6, "iao_charge_in_the_clean_stack": -0.8}, {"atom": "Ga51", "bonds_angstrom": {"O136": 1.874, "O99": 1.885, "O137": 1.905, "O120": 2.038, "O101": 2.092}, "iao_charge": 1.14, "iao_charge_in_the_clean_stack": 1.12}, {"atom": "O115", "bonds_angstrom": {"W271": 1.891, "Ga40": 1.969, "Ga55": 2.174}, "bond_angles_degrees": [103.2, 122.8, 122.8], "iao_charge": -0.7, "iao_charge_in_the_clean_stack": -0.74}], "new_bonds_angstrom": {"Ga44–O126": 1.93, "Ga51–O101": 2.09, "O101–W271": 1.85, "O109–W271": 1.93, "O115–W271": 1.89, "O126–W271": 1.79, "O130–W271": 2.07, "O148–W271": 1.99, "Al169–O243": 1.78, "Al182–O200": 1.77, "Al191–O240": 1.88, "O223–H272": 0.97}, "broken_bonds_angstrom": {"Ga44–O101": 4.44, "Ga50–O126": 2.49, "Ga51–O115": 2.42, "Ga51–O126": 3.83, "O126–Al182": 5.63, "Al169–O223": 2.83, "Al181–O240": 2.29, "Al183–O243": 2.59, "Al191–O200": 2.87}, "largest_move_of_a_host_atom_angstrom": {"within 5 Å": 2.92, "beyond": 0.43}, "localised_orbitals": [{"eV": 2.95, "spin": "both", "filling": 0.0, "share_on_the_near_atoms": 0.85, "largest_shares": {"W271": 0.55}}, {"eV": 3.03, "spin": "both", "filling": 0.0, "share_on_the_near_atoms": 0.91, "largest_shares": {"W271": 0.55, "O126": 0.1}}, {"eV": 3.11, "spin": "both", "filling": 0.0, "share_on_the_near_atoms": 0.89, "largest_shares": {"W271": 0.55, "O126": 0.09}}], "included_correction_for_periodic_images_eV": 1.59, "near_atoms_angstrom": {"W271": [-0.62, 0.63, 0.02], "O148": [0.44, -0.32, 1.41], "O126": [-0.87, -0.83, -0.99], "O109": [1.04, 1.15, -0.83], "O101": [-2.18, 0.32, 0.97], "O130": [-0.19, 2.32, 1.14], "O93": [1.73, -1.63, -1.08], "O115": [-1.57, 1.88, -1.04], "Ga59": [-0.02, -2.1, 1.89], "Ga43": [2.25, 0.0, -1.75], "Ga44": [0.17, -2.22, -1.81], "Ga58": [2.19, 0.09, 1.97], "O143": [-1.71, -2.46, 1.28], "Ga50": [-2.93, -1.49, 0.24], "Ga48": [1.7, 2.84, 0.12], "H272": [-0.24, 0.23, 3.58], "O132": [1.14, -3.25, 1.1], "O131": [3.29, -1.14, 1.2], "O223": [-0.89, 0.94, 3.58], "Ga40": [-1.61, 1.79, -3.0], "Ga53": [2.74, -2.71, 0.17], "O98": [-0.53, -3.73, -1.09], "Ga55": [-1.33, 3.74, 0.06], "Ga51": [-3.65, 1.55, 0.14], "O120": [-3.87, -0.2, -0.86], "O64": [0.15, -2.2, -3.61], "O137": [-2.87, 3.06, 1.02], "O106": [-3.38, -2.98, -0.85], "O125": [-4.5, -1.73, 1.3], "O136": [-5.1, 0.96, 1.18], "O99": [-4.56, 2.61, -1.13]}}, {"charge": "+3", "net_spin_moment_mu_B": 1, "atoms": [{"atom": "W271", "bonds_angstrom": {"O126": 1.911, "O115": 1.913, "O101": 1.946, "O148": 1.977, "O109": 1.978, "O130": 2.087}, "iao_charge": 1.94}, {"atom": "H272", "bonds_angstrom": {"O223": 0.969}, "iao_charge": 0.41}, {"atom": "Ga44", "bonds_angstrom": {"O98": 1.824, "O64": 1.827, "O93": 1.831, "O126": 1.88}, "bond_angles_degrees": [100.4, 102.1, 110.1, 110.7, 113.8, 119.4], "iao_charge": 1.14, "iao_charge_in_the_clean_stack": 1.14}, {"atom": "O101", "bonds_angstrom": {"W271": 1.946, "Ga51": 1.974, "Ga50": 1.983}, "bond_angles_degrees": [101.6, 102.8, 106.1], "iao_charge": -0.74, "iao_charge_in_the_clean_stack": -0.77}, {"atom": "Ga51", "bonds_angstrom": {"O136": 1.882, "O99": 1.92, "O137": 1.921, "O101": 1.974, "O120": 2.077}, "iao_charge": 1.13, "iao_charge_in_the_clean_stack": 1.12}, {"atom": "O115", "bonds_angstrom": {"W271": 1.913, "Ga40": 1.927, "Ga55": 2.148}, "bond_angles_degrees": [101.8, 123.0, 123.5], "iao_charge": -0.71, "iao_charge_in_the_clean_stack": -0.74}, {"atom": "O126", "bonds_angstrom": {"Ga44": 1.88, "W271": 1.911, "Ga50": 2.107}, "bond_angles_degrees": [99.6, 124.8, 127.1], "iao_charge": -0.69, "iao_charge_in_the_clean_stack": -0.8}, {"atom": "Al182", "bonds_angstrom": {"O264": 1.743, "O256": 1.754, "O200": 1.782, "O223": 1.832}, "bond_angles_degrees": [93.4, 101.6, 109.7, 114.0, 115.1, 119.7], "iao_charge": 1.38, "iao_charge_in_the_clean_stack": 1.35}], "new_bonds_angstrom": {"Ga44–O126": 1.88, "Ga51–O101": 1.97, "O101–W271": 1.95, "O109–W271": 1.98, "O115–W271": 1.91, "O126–W271": 1.91, "O130–W271": 2.09, "O148–W271": 1.98, "Al169–O243": 1.79, "Al182–O200": 1.78, "Al191–O240": 1.88, "O223–H272": 0.97}, "broken_bonds_angstrom": {"Ga44–O101": 4.32, "Ga51–O115": 2.4, "Ga51–O126": 3.67, "O126–Al182": 5.47, "Al169–O223": 2.8, "Al183–O243": 2.58, "Al191–O200": 2.86}, "largest_move_of_a_host_atom_angstrom": {"within 5 Å": 2.8, "beyond": 0.39}, "hirshfeld_spins": {"W271": 0.76}, "hyperfine_couplings_MHz": [{"atom": "Ga50", "isotope": "Ga-69", "isotropic": 306.6, "principal_values": [299.9, 301.6, 318.2]}, {"atom": "W271", "isotope": "W-183", "isotropic": -113.6, "principal_values": [-182.7, -91.2, -67.0]}, {"atom": "O101", "isotope": "O-17", "isotropic": -5.9, "principal_values": [-20.9, 0.6, 2.6]}, {"atom": "O126", "isotope": "O-17", "isotropic": 5.0, "principal_values": [-7.7, 8.4, 14.1]}], "localised_orbitals": [{"eV": 1.43, "spin": "up", "filling": 1.0, "share_on_the_near_atoms": 0.9, "largest_shares": {"W271": 0.58}}, {"eV": 3.6, "spin": "up", "filling": 0.0, "share_on_the_near_atoms": 0.92, "largest_shares": {"W271": 0.59, "O126": 0.11}}, {"eV": 3.72, "spin": "up", "filling": 0.0, "share_on_the_near_atoms": 0.9, "largest_shares": {"W271": 0.57}}, {"eV": 4.0, "spin": "down", "filling": 0.0, "share_on_the_near_atoms": 0.9, "largest_shares": {"W271": 0.58, "O126": 0.1}}], "included_correction_for_periodic_images_eV": 0.95}, {"charge": "+2", "net_spin_moment_mu_B": 2, "atoms": [{"atom": "W271", "bonds_angstrom": {"O101": 1.963, "O109": 1.992, "O115": 2.005, "O126": 2.044, "O148": 2.059, "O130": 2.109}, "iao_charge": 1.68}, {"atom": "H272", "bonds_angstrom": {"O223": 0.979}, "iao_charge": 0.4}, {"atom": "Ga44", "bonds_angstrom": {"O126": 1.828, "O98": 1.834, "O93": 1.842, "O64": 1.851}, "bond_angles_degrees": [103.9, 105.0, 107.9, 108.6, 112.4, 119.1], "iao_charge": 1.13, "iao_charge_in_the_clean_stack": 1.14}, {"atom": "O101", "bonds_angstrom": {"Ga51": 1.948, "W271": 1.963, "Ga50": 1.98}, "bond_angles_degrees": [101.4, 102.6, 104.6], "iao_charge": -0.76, "iao_charge_in_the_clean_stack": -0.77}, {"atom": "Ga51", "bonds_angstrom": {"O136": 1.903, "O137": 1.927, "O99": 1.935, "O101": 1.948, "O120": 2.094, "O115": 2.287}, "iao_charge": 1.12, "iao_charge_in_the_clean_stack": 1.12}, {"atom": "O126", "bonds_angstrom": {"Ga44": 1.828, "Ga50": 1.974, "W271": 2.044}, "bond_angles_degrees": [98.8, 122.5, 126.8], "iao_charge": -0.77, "iao_charge_in_the_clean_stack": -0.8}, {"atom": "Al182", "bonds_angstrom": {"O264": 1.747, "O256": 1.755, "O200": 1.791, "O223": 1.819}, "bond_angles_degrees": [95.9, 100.7, 109.5, 113.2, 114.9, 119.7], "iao_charge": 1.38, "iao_charge_in_the_clean_stack": 1.35}, {"atom": "Al169", "bonds_angstrom": {"O269": 1.757, "O239": 1.758, "O243": 1.794, "O200": 1.804}, "bond_angles_degrees": [91.6, 92.3, 109.2, 110.6, 113.1, 136.7], "iao_charge": 1.35, "iao_charge_in_the_clean_stack": 1.34}], "new_bonds_angstrom": {"Ga44–O126": 1.83, "Ga51–O101": 1.95, "O101–W271": 1.96, "O109–W271": 1.99, "O115–W271": 2.01, "O126–W271": 2.04, "O130–W271": 2.11, "O148–W271": 2.06, "Al169–O243": 1.79, "Al182–O200": 1.79, "Al191–O240": 1.89, "O223–H272": 0.98}, "broken_bonds_angstrom": {"Ga44–O101": 4.28, "Ga51–O126": 3.62, "O126–Al182": 5.45, "Al169–O223": 2.87, "Al183–O243": 2.57, "Al191–O200": 2.87}, "largest_move_of_a_host_atom_angstrom": {"within 5 Å": 2.81, "beyond": 0.35}, "hirshfeld_spins": {"W271": 1.55}, "hyperfine_couplings_MHz": [{"atom": "W271", "isotope": "W-183", "isotropic": -128.4, "principal_values": [-149.7, -141.4, -94.0]}, {"atom": "O126", "isotope": "O-17", "isotropic": -2.1, "principal_values": [-11.8, 0.1, 5.4]}, {"atom": "O101", "isotope": "O-17", "isotropic": -0.4, "principal_values": [-7.8, 2.1, 4.4]}, {"atom": "O148", "isotope": "O-17", "isotropic": -1.6, "principal_values": [-7.0, 0.8, 1.4]}], "localised_orbitals": [{"eV": 2.34, "spin": "up", "filling": 1.0, "share_on_the_near_atoms": 0.92, "largest_shares": {"W271": 0.62}}, {"eV": 2.42, "spin": "up", "filling": 1.0, "share_on_the_near_atoms": 0.95, "largest_shares": {"W271": 0.62, "O126": 0.11}}, {"eV": 4.62, "spin": "up", "filling": 0.0, "share_on_the_near_atoms": 0.76, "largest_shares": {"W271": 0.47, "O109": 0.07}}, {"eV": 5.48, "spin": "down", "filling": 0.0, "share_on_the_near_atoms": 0.79, "largest_shares": {"W271": 0.5}}, {"eV": 5.78, "spin": "down", "filling": 0.0, "share_on_the_near_atoms": 0.79, "largest_shares": {"W271": 0.53}}], "included_correction_for_periodic_images_eV": 0.42}, {"charge": "+1", "net_spin_moment_mu_B": 3, "atoms": [{"atom": "W271", "bonds_angstrom": {"O101": 2.066, "O115": 2.075, "O126": 2.078, "O109": 2.105, "O148": 2.13, "O130": 2.139}, "iao_charge": 1.33}, {"atom": "H272", "bonds_angstrom": {"O223": 0.998}, "iao_charge": 0.39}, {"atom": "Ga44", "bonds_angstrom": {"O126": 1.814, "O98": 1.837, "O93": 1.843, "O64": 1.866}, "bond_angles_degrees": [104.8, 106.5, 107.6, 107.7, 112.1, 118.1], "iao_charge": 1.12, "iao_charge_in_the_clean_stack": 1.14}, {"atom": "O101", "bonds_angstrom": {"Ga51": 1.906, "Ga50": 1.935, "W271": 2.066}, "bond_angles_degrees": [98.0, 100.3, 103.7], "iao_charge": -0.79, "iao_charge_in_the_clean_stack": -0.77}, {"atom": "Ga51", "bonds_angstrom": {"O101": 1.906, "O136": 1.928, "O137": 1.944, "O99": 1.963, "O120": 2.14, "O115": 2.162}, "iao_charge": 1.1, "iao_charge_in_the_clean_stack": 1.12}, {"atom": "O126", "bonds_angstrom": {"Ga44": 1.814, "Ga50": 1.952, "W271": 2.078}, "bond_angles_degrees": [97.1, 119.5, 128.0], "iao_charge": -0.77, "iao_charge_in_the_clean_stack": -0.8}, {"atom": "Al182", "bonds_angstrom": {"O264": 1.753, "O256": 1.756, "O223": 1.808, "O200": 1.812}, "bond_angles_degrees": [95.6, 98.9, 110.4, 110.8, 117.7, 119.5], "iao_charge": 1.38, "iao_charge_in_the_clean_stack": 1.35}, {"atom": "Al169", "bonds_angstrom": {"O269": 1.755, "O239": 1.756, "O200": 1.799, "O243": 1.803}, "bond_angles_degrees": [91.4, 92.8, 107.4, 109.8, 113.4, 138.0], "iao_charge": 1.35, "iao_charge_in_the_clean_stack": 1.34}], "new_bonds_angstrom": {"Ga44–O126": 1.81, "Ga51–O101": 1.91, "O101–W271": 2.07, "O109–W271": 2.1, "O115–W271": 2.07, "O126–W271": 2.08, "O130–W271": 2.14, "O148–W271": 2.13, "Al169–O243": 1.8, "Al182–O200": 1.81, "Al191–O240": 1.89, "O223–H272": 1.0}, "broken_bonds_angstrom": {"Ga44–O101": 4.32, "Ga51–O126": 3.57, "O126–Al182": 5.4, "Al169–O223": 2.86, "Al183–O243": 2.55, "Al191–O200": 2.85}, "largest_move_of_a_host_atom_angstrom": {"within 5 Å": 2.82, "beyond": 0.31}, "hirshfeld_spins": {"W271": 2.33}, "hyperfine_couplings_MHz": [{"atom": "W271", "isotope": "W-183", "isotropic": -131.1, "principal_values": [-133.6, -130.3, -129.6]}, {"atom": "H272", "isotope": "H-1", "isotropic": 0.5, "principal_values": [-3.0, -2.3, 7.0]}, {"atom": "O126", "isotope": "O-17", "isotropic": -0.7, "principal_values": [-5.8, 0.1, 3.7]}, {"atom": "O109", "isotope": "O-17", "isotropic": -0.6, "principal_values": [-4.8, -0.2, 3.2]}], "localised_orbitals": [{"eV": 3.44, "spin": "up", "filling": 1.0, "share_on_the_near_atoms": 0.93, "largest_shares": {"W271": 0.67}}, {"eV": 3.59, "spin": "up", "filling": 1.0, "share_on_the_near_atoms": 0.96, "largest_shares": {"W271": 0.66, "O126": 0.1}}, {"eV": 3.77, "spin": "up", "filling": 1.0, "share_on_the_near_atoms": 0.96, "largest_shares": {"W271": 0.65}}], "included_correction_for_periodic_images_eV": 0.05}, {"charge": "0", "net_spin_moment_mu_B": 2, "atoms": [{"atom": "W271", "bonds_angstrom": {"H272": 1.627, "O148": 2.084, "O115": 2.101, "O109": 2.102, "O101": 2.108, "O130": 2.129, "O126": 2.159}, "iao_charge": 1.37}, {"atom": "H272", "bonds_angstrom": {"W271": 1.627}, "iao_charge": -0.09}], "new_bonds_angstrom": {"O101–W271": 2.11, "O109–W271": 2.1, "O115–W271": 2.1, "O126–W271": 2.16, "O130–W271": 2.13, "O148–W271": 2.08, "W271–H272": 1.63}, "largest_move_of_a_host_atom_angstrom": {"within 5 Å": 0.41, "beyond": 0.05}, "hirshfeld_spins": {"W271": 1.58}, "hyperfine_couplings_MHz": [{"atom": "W271", "isotope": "W-183", "isotropic": -166.4, "principal_values": [-187.4, -159.9, -151.8]}, {"atom": "H272", "isotope": "H-1", "isotropic": -45.4, "principal_values": [-57.3, -55.0, -23.8]}, {"atom": "O148", "isotope": "O-17", "isotropic": 0.9, "principal_values": [-3.5, -1.6, 7.9]}, {"atom": "O101", "isotope": "O-17", "isotropic": 0.1, "principal_values": [-7.6, 0.9, 7.2]}], "localised_orbitals": [{"eV": 1.11, "spin": "up", "filling": 1.0, "share_on_the_near_atoms": 0.91, "largest_shares": {"H272": 0.28, "W271": 0.17, "O93": 0.15, "O148": 0.11}}, {"eV": 1.33, "spin": "down", "filling": 1.0, "share_on_the_near_atoms": 0.92, "largest_shares": {"H272": 0.32, "O93": 0.15, "W271": 0.14, "O148": 0.12}}, {"eV": 3.09, "spin": "up", "filling": 1.0, "share_on_the_near_atoms": 0.96, "largest_shares": {"W271": 0.61}}, {"eV": 3.14, "spin": "up", "filling": 1.0, "share_on_the_near_atoms": 0.95, "largest_shares": {"W271": 0.61}}, {"eV": 6.58, "spin": "down", "filling": 0.0, "share_on_the_near_atoms": 0.87, "largest_shares": {"W271": 0.51}}, {"eV": 6.65, "spin": "down", "filling": 0.0, "share_on_the_near_atoms": 0.81, "largest_shares": {"W271": 0.5}}], "included_correction_for_periodic_images_eV": 0.0}], "hydrogen's_vibrations_in_r²SCAN": {"charge": "+3", "stretches_with_only_that_bond's_atoms_moving_per_cm": [{"bond": "O223–H272", "length_angstrom": 0.973, "with_H": {"harmonic": 3618, "anharmonic_fundamental": 3423}, "with_D": {"harmonic": 2634, "anharmonic_fundamental": 2530}}], "harmonic_modes_of_its_H_with_all_other_atoms_held_per_cm": [506, 1036, 3516], "their_zero_point_energy_eV": {"H": 0.314, "D": 0.222}}, "higher_forms_with_the_passivant": {"charge +4": {"r²SCAN": [{"eV_higher": 0.32, "net_spin_moment_mu_B": 0, "new_bonds_angstrom": {"Ga44–O126": 1.92, "Ga51–O101": 2.1, "O101–W271": 1.87, "O109–W271": 1.94, "O115–W271": 1.9, "O126–W271": 1.83, "O130–W271": 2.03, "O148–W271": 1.99, "Al169–O243": 1.86, "Al182–O200": 1.81, "Al191–O240": 1.87, "O244–H272": 0.98}, "broken_bonds_angstrom": {"Ga44–O101": 4.42, "Ga51–O115": 2.38, "Ga51–O126": 3.79, "O126–Al182": 5.47, "Al169–O223": 2.35, "Al181–O240": 2.42, "Al183–O243": 2.47, "Al191–O200": 2.6}}, {"eV_higher": 0.38, "net_spin_moment_mu_B": 0, "new_bonds_angstrom": {"Ga44–O126": 1.93, "Ga51–O101": 2.1, "O101–W271": 1.91, "O109–W271": 1.89, "O115–W271": 1.88, "O126–W271": 1.8, "O130–W271": 2.11, "O148–W271": 1.99, "Al169–O243": 1.78, "Al182–O200": 1.76, "Al191–O240": 1.89, "O223–H272": 0.99}, "broken_bonds_angstrom": {"Ga44–O101": 4.43, "Ga50–O126": 2.48, "Ga51–O115": 2.41, "Ga51–O126": 3.83, "O126–Al182": 5.72, "Al169–O223": 3.15, "Al183–O243": 2.58, "Al191–O200": 2.87}}, {"eV_higher": 0.62, "net_spin_moment_mu_B": 0, "new_bonds_angstrom": {"Ga44–O126": 1.92, "Ga51–O101": 2.16, "O77–H272": 0.97, "O101–W271": 1.84, "O109–W271": 1.98, "O115–W271": 1.99, "O126–W271": 1.85, "O130–W271": 1.98, "O148–W271": 1.92, "Al169–O243": 1.93, "Al182–O200": 1.81, "Al191–O240": 1.96}, "broken_bonds_angstrom": {"Ga44–O101": 4.4, "Ga50–O126": 2.53, "Ga51–O126": 3.81, "O126–Al182": 5.51, "Al183–O243": 2.39, "Al191–O200": 2.52}}, {"eV_higher": 1.21, "net_spin_moment_mu_B": 0, "new_bonds_angstrom": {"O93–H272": 0.99, "O101–W271": 1.87, "O109–W271": 1.99, "O115–W271": 1.88, "O126–W271": 1.83, "O130–W271": 1.96, "O148–W271": 2.02, "Al169–O243": 1.92, "Al182–O200": 1.81, "Al191–O240": 1.96}, "broken_bonds_angstrom": {"Ga50–O101": 2.35, "Ga51–O115": 2.38, "O126–Al182": 3.11, "Al183–O243": 2.4, "Al191–O200": 2.5}}, {"eV_higher": 1.33, "net_spin_moment_mu_B": 0, "new_bonds_angstrom": {"O101–W271": 1.83, "O109–W271": 1.96, "O115–W271": 1.91, "O126–W271": 1.86, "O130–W271": 2.02, "O131–H272": 0.97, "O148–W271": 1.98, "Al169–O243": 1.92, "Al182–O200": 1.8, "Al191–O240": 1.95}, "broken_bonds_angstrom": {"Ga50–O101": 2.4, "O126–Al182": 3.17, "Al183–O243": 2.4, "Al191–O200": 2.55}}, {"eV_higher": 1.44, "net_spin_moment_mu_B": 0, "new_bonds_angstrom": {"O101–W271": 1.83, "O109–W271": 1.95, "O115–W271": 1.9, "O126–W271": 1.86, "O130–W271": 2.03, "O132–H272": 0.98, "O148–W271": 1.98, "Al169–O243": 1.92, "Al182–O200": 1.81, "Al191–O240": 1.97}, "broken_bonds_angstrom": {"Ga50–O101": 2.44, "O126–Al182": 3.16, "Al183–O243": 2.38, "Al191–O200": 2.45}}, {"eV_higher": 1.58, "net_spin_moment_mu_B": 0, "new_bonds_angstrom": {"Ga40–O71": 1.99, "Ga44–O126": 1.92, "Ga51–O101": 2.06, "O101–W271": 1.85, "O109–W271": 1.92, "O115–W271": 2.05, "O115–H272": 1.0, "O126–W271": 1.83, "O130–W271": 2.04, "O148–W271": 1.9, "Al169–O243": 1.94, "Al182–O200": 1.81, "Al191–O240": 1.97}, "broken_bonds_angstrom": {"Ga40–O115": 2.98, "Ga44–O101": 4.42, "Ga51–O126": 3.77, "O126–Al182": 5.42, "Al191–O200": 2.45}}, {"eV_higher": 1.61, "net_spin_moment_mu_B": 0, "new_bonds_angstrom": {"O101–W271": 1.83, "O109–W271": 2.21, "O109–H272": 0.99, "O115–W271": 1.88, "O126–W271": 1.78, "O130–W271": 2.02, "O148–W271": 1.95, "Al169–O243": 1.92, "Al182–O200": 1.81, "Al191–O240": 1.97}, "broken_bonds_angstrom": {"Ga50–O101": 2.41, "Ga51–O115": 2.6, "O126–Al182": 3.04, "Al183–O243": 2.39, "Al191–O200": 2.51}}]}, "charge +3": {"r²SCAN": [{"eV_higher": 0.06, "net_spin_moment_mu_B": 1, "new_bonds_angstrom": {"Ga44–O126": 1.86, "Ga51–O101": 2.07, "O101–W271": 1.84, "O109–W271": 1.95, "O115–W271": 2.02, "O126–W271": 1.99, "O130–W271": 2.06, "O148–W271": 2.02, "Al169–O243": 1.79, "Al182–O200": 1.78, "Al191–O240": 1.89, "O223–H272": 0.97}, "broken_bonds_angstrom": {"Ga44–O101": 4.36, "Ga51–O126": 3.67, "O126–Al182": 5.48, "Al169–O223": 2.8, "Al183–O243": 2.57, "Al191–O200": 2.84}}, {"eV_higher": 0.4, "net_spin_moment_mu_B": 1, "new_bonds_angstrom": {"Ga44–O126": 1.89, "Ga51–O101": 2.07, "O101–W271": 2.08, "O101–H272": 1.05, "O109–W271": 1.92, "O115–W271": 1.9, "O126–W271": 1.92, "O130–W271": 2.1, "O148–W271": 1.95, "Al169–O243": 1.79, "Al182–O200": 1.79, "Al191–O240": 1.89}, "broken_bonds_angstrom": {"Ga44–O101": 4.36, "Ga51–O126": 3.67, "O126–Al182": 5.46, "Al169–O223": 3.17, "Al183–O243": 2.58, "Al191–O200": 2.83}}, {"eV_higher": 0.75, "net_spin_moment_mu_B": 1, "new_bonds_angstrom": {"Ga44–O126": 1.92, "Ga51–O101": 2.16, "O101–W271": 1.85, "O109–W271": 1.93, "O115–W271": 2.03, "O126–W271": 2.11, "O126–H272": 1.01, "O130–W271": 1.96, "O148–W271": 1.98, "Al169–O243": 1.95, "Al182–O200": 1.81, "Al191–O240": 1.95}, "broken_bonds_angstrom": {"Ga44–O101": 4.36, "Ga50–O126": 2.55, "Ga51–O126": 3.81, "O126–Al182": 5.7, "Al183–O243": 2.37, "Al191–O200": 2.54}}, {"eV_higher": 0.97, "net_spin_moment_mu_B": 1, "new_bonds_angstrom": {"Ga44–O126": 1.87, "Ga51–O101": 2.2, "O101–W271": 1.76, "O109–W271": 2.28, "O109–H272": 0.97, "O115–W271": 1.99, "O126–W271": 1.99, "O130–W271": 2.03, "O148–W271": 1.97, "Al169–O243": 1.95, "Al182–O200": 1.81, "Al191–O240": 1.95}, "broken_bonds_angstrom": {"Ga44–O101": 4.47, "Ga50–O101": 2.34, "Ga51–O115": 2.37, "Ga51–O126": 3.7, "O126–Al182": 5.31, "Al183–O243": 2.37, "Al191–O200": 2.54}}, {"eV_higher": 1.02, "net_spin_moment_mu_B": 1, "new_bonds_angstrom": {"O93–H272": 0.98, "O101–W271": 1.95, "O109–W271": 2.01, "O115–W271": 1.88, "O126–W271": 1.94, "O130–W271": 2.05, "O148–W271": 2.01, "Al169–O243": 1.97, "Al182–O200": 1.82, "Al191–O240": 1.96}, "broken_bonds_angstrom": {"Ga51–O115": 2.41, "O126–Al182": 3.09, "Al191–O200": 2.46}}, {"eV_higher": 1.17, "net_spin_moment_mu_B": 1, "new_bonds_angstrom": {"O101–W271": 1.93, "O109–W271": 1.99, "O115–W271": 1.93, "O126–W271": 1.95, "O130–W271": 2.08, "O131–H272": 0.98, "O148–W271": 1.96, "Al169–O243": 1.96, "Al182–O200": 1.82, "Al191–O240": 1.96}, "broken_bonds_angstrom": {"O126–Al182": 3.13, "Al191–O200": 2.51}}, {"eV_higher": 1.34, "net_spin_moment_mu_B": 1, "new_bonds_angstrom": {"O101–W271": 2.01, "O109–W271": 1.95, "O115–W271": 2.01, "O126–W271": 1.84, "O130–W271": 2.03, "O132–H272": 0.98, "O148–W271": 2.01, "Al169–O243": 1.96, "Al182–O200": 1.82, "Al191–O240": 1.98}, "broken_bonds_angstrom": {"O126–Al182": 3.08, "Al191–O200": 2.43}}]}, "charge +2": {"r²SCAN": [{"eV_higher": 0.12, "net_spin_moment_mu_B": 2, "new_bonds_angstrom": {"O101–W271": 1.94, "O109–W271": 2.05, "O115–W271": 2.02, "O126–W271": 2.14, "O130–W271": 2.08, "O148–W271": 2.01, "Al169–O243": 1.85, "O223–H272": 0.98}, "broken_bonds_angstrom": {"Al169–O223": 2.62, "Al183–O243": 2.52}}, {"eV_higher": 0.19, "net_spin_moment_mu_B": 2, "new_bonds_angstrom": {"O87–H272": 1.03, "O101–W271": 1.96, "O109–W271": 2.05, "O115–W271": 2.03, "O126–W271": 2.13, "O130–W271": 2.06, "O148–W271": 1.98}}, {"eV_higher": 0.37, "net_spin_moment_mu_B": 2, "new_bonds_angstrom": {"O101–W271": 1.94, "O109–W271": 2.18, "O109–H272": 0.98, "O115–W271": 2.02, "O126–W271": 2.08, "O130–W271": 2.08, "O148–W271": 1.98}}, {"eV_higher": 0.42, "net_spin_moment_mu_B": 2, "new_bonds_angstrom": {"O101–W271": 2.17, "O101–H272": 0.98, "O109–W271": 1.95, "O115–W271": 2.01, "O126–W271": 2.1, "O130–W271": 2.06, "O148–W271": 1.98}}, {"eV_higher": 0.79, "net_spin_moment_mu_B": 2, "new_bonds_angstrom": {"O93–H272": 1.0, "O101–W271": 2.06, "O109–W271": 2.03, "O115–W271": 1.99, "O126–W271": 1.95, "O130–W271": 2.1, "O148–W271": 2.05, "Al169–O243": 2.01, "Al182–O200": 1.83, "Al191–O240": 1.96}, "broken_bonds_angstrom": {"O126–Al182": 3.04, "Al191–O200": 2.47}}, {"eV_higher": 0.91, "net_spin_moment_mu_B": 0, "new_bonds_angstrom": {"Ga44–O126": 1.85, "Ga51–O101": 1.92, "O101–W271": 2.03, "O109–W271": 2.04, "O115–W271": 1.94, "O126–W271": 1.99, "O130–W271": 2.15, "O148–W271": 1.98, "Al169–O243": 1.8, "Al182–O200": 1.8, "Al191–O240": 1.89, "O223–H272": 0.97}, "broken_bonds_angstrom": {"Ga44–O101": 4.27, "Ga51–O126": 3.58, "O126–Al182": 5.39, "Al169–O223": 2.77, "Al183–O243": 2.55, "Al191–O200": 2.82}}, {"eV_higher": 1.11, "net_spin_moment_mu_B": 0, "new_bonds_angstrom": {"O101–W271": 1.99, "O109–W271": 2.02, "O115–W271": 2.02, "O126–W271": 1.92, "O130–W271": 2.08, "O148–W271": 1.97, "Al169–O243": 2.0, "Al182–O200": 1.82, "Al191–O240": 1.95, "W271–H272": 1.61}, "broken_bonds_angstrom": {"O126–Al182": 3.15, "Al191–O200": 2.53}}, {"eV_higher": 1.23, "net_spin_moment_mu_B": 0, "new_bonds_angstrom": {"O101–W271": 1.95, "O109–W271": 1.96, "O115–W271": 2.0, "O126–W271": 2.1, "O130–W271": 2.08, "O148–W271": 1.94, "W271–H272": 1.6}}, {"eV_higher": 1.66, "net_spin_moment_mu_B": 0, "new_bonds_angstrom": {"O93–H272": 0.99, "O101–W271": 2.0, "O109–W271": 2.06, "O115–W271": 1.91, "O126–W271": 2.02, "O130–W271": 2.13, "O148–W271": 1.99, "Al169–O243": 2.02, "Al182–O200": 1.84, "Al191–O240": 1.97}, "broken_bonds_angstrom": {"O126–Al182": 3.02, "Al191–O200": 2.44}}]}, "charge +1": {"HSE06": [{"eV_higher": 0.29, "net_spin_moment_mu_B": 1, "new_bonds_angstrom": {"O101–W271": 1.97, "O109–W271": 2.09, "O115–W271": 2.03, "O126–W271": 2.13, "O130–W271": 2.08, "O148–W271": 2.01, "W271–H272": 1.6}}], "r²SCAN": [{"eV_higher": 0.11, "net_spin_moment_mu_B": 3, "new_bonds_angstrom": {"Ga44–O126": 1.82, "Ga51–O101": 1.92, "O101–W271": 2.07, "O109–W271": 2.1, "O115–W271": 2.08, "O126–W271": 2.08, "O130–W271": 2.14, "O148–W271": 2.13, "Al169–O243": 1.81, "Al182–O200": 1.82, "Al191–O240": 1.9, "O223–H272": 1.0}, "broken_bonds_angstrom": {"Ga44–O101": 4.32, "Ga51–O126": 3.56, "O126–Al182": 5.39, "Al169–O223": 2.85, "Al183–O243": 2.54, "Al191–O200": 2.82}}, {"eV_higher": 0.65, "net_spin_moment_mu_B": 1, "new_bonds_angstrom": {"Ga44–O126": 1.82, "Ga51–O101": 1.92, "O101–W271": 2.05, "O109–W271": 2.09, "O115–W271": 2.06, "O126–W271": 2.08, "O130–W271": 2.14, "O148–W271": 2.11, "Al169–O243": 1.81, "Al182–O200": 1.81, "Al191–O240": 1.89, "O223–H272": 1.0}, "broken_bonds_angstrom": {"Ga44–O101": 4.28, "Ga51–O126": 3.53, "O126–Al182": 5.41, "Al169–O223": 2.84, "Al183–O243": 2.54, "Al191–O200": 2.82}}, {"eV_higher": 0.72, "net_spin_moment_mu_B": 1, "new_bonds_angstrom": {"O93–H272": 1.01, "O101–W271": 2.07, "O109–W271": 2.08, "O115–W271": 2.06, "O126–W271": 2.15, "O130–W271": 2.12, "O148–W271": 2.08}}, {"eV_higher": 0.75, "net_spin_moment_mu_B": 3, "new_bonds_angstrom": {"O93–H272": 1.02, "O101–W271": 2.09, "O109–W271": 2.11, "O115–W271": 2.07, "O126–W271": 2.06, "O130–W271": 2.13, "O148–W271": 2.1, "Al169–O243": 2.07, "Al182–O200": 1.86, "Al191–O240": 1.97}, "broken_bonds_angstrom": {"O126–Al182": 2.89, "Al191–O200": 2.45}}]}, "charge 0": {"r²SCAN": [{"eV_higher": 0.77, "net_spin_moment_mu_B": 0, "new_bonds_angstrom": {"Ga58–H272": 1.89, "O101–W271": 2.01, "O109–W271": 2.13, "O115–W271": 2.14, "O126–W271": 2.25, "O130–W271": 2.13, "O148–W271": 1.94, "W271–H272": 1.69}}]}}, "charges_tried_and_not_held_with_the_passivant": {"HSE06": {"−1": "an electron lay in the stack's own empty states, wholly or in part"}, "r²SCAN": {"−1": "an electron lay in the stack's own empty states, wholly or in part"}}, "run_times": ["r²SCAN relaxation in our DFT code, 23 runs (270 to 271 atoms): 60 to 564 s each on 16 vCPUs (AMD EPYC, AMD EPYC 9755, AMD EPYC 9R45, Intel Xeon, Intel Xeon 6975P-C).", "search of the defect's forms with the learned potential PET-MAD, 6 runs (270 to 271 atoms): 188 to 582 s each on 16 vCPUs (AMD EPYC, Intel Xeon).", "r²SCAN single point with a search for lower states in our DFT code, 3 runs (270 to 271 atoms): 108 to 288 s each on 16 vCPUs (AMD EPYC, Intel Xeon 6975P-C, Intel Xeon Platinum 8488C).", "r²SCAN rough single points on the proposed forms in our DFT code, 15 runs (270 to 271 atoms): 84 to 859 s each on 16 vCPUs (AMD EPYC, AMD EPYC 9755, Intel Xeon, Intel Xeon 6975P-C).", "r²SCAN relaxation in our DFT code, 65 runs (270 to 271 atoms): 12 to 26 s each on one H100.", "relaxations with a learned potential, and not DFT, 23 runs (270 to 271 atoms): 5 to 21 s each on one shared H100.", "r²SCAN single point with a search for lower states in our DFT code, 14 runs (270 to 271 atoms): 14 to 23 s each on one H100.", "HSE06 relaxation in our DFT code, 4 runs (270 to 271 atoms): 278 to 2,872 s each on 16 vCPUs (AMD EPYC, Intel Xeon, Intel Xeon 6975P-C).", "HSE06 single point with a search for lower states in our DFT code, 3 runs (270 to 271 atoms): 558 to 872 s each on 32 vCPUs (AMD EPYC, Intel Xeon).", "HSE06 relaxation in our DFT code, 13 runs (270 to 271 atoms): 18 to 33 s each on one H100.", "HSE06 single point with a search for lower states in our DFT code, 9 runs (270 to 271 atoms): 37 to 98 s each on one H100.", "HISS single point with a search for lower states in our DFT code, 9 runs (270 to 271 atoms): 55 to 130 s each on one H100.", "HISS single point with a search for lower states in our DFT code (270 atoms): 734 s on 32 vCPUs (AMD EPYC).", "TASK single point with a search for lower states in our DFT code, 9 runs (270 to 271 atoms): 14 to 21 s each on one H100.", "TASK single point with a search for lower states in our DFT code (270 atoms): 107 s on 16 vCPUs (AMD EPYC).", "r²SCAN displacements of hydrogen in our DFT code (271 atoms): 1,555 s on 16 vCPUs (AMD EPYC 9755)."]}